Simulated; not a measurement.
{"formula": "CaPdSi", "space_group": "Pnma", "property": "relaxed structure and formation energy", "method": {"name": "r²SCAN", "program": "dft", "known_error": "On alloys and other crystals with few anions or none in our tests, it missed measured formation enthalpies by 0.05 eV per atom and volumes by 1.5% on average. Its competing phases and elements may have used any of our builds. Put on one zero, their energies agreed within 0.13 meV per atom in nine of ten, but about one magnetic run in fifty ended in another state."}, "notes": ["A learned potential took the relaxation's first steps, and DFT finished it. No distortion of lower symmetry was looked for, except any that an order of spins or orbitals brings, so the crystal may be unstable against one.", "The hull is built from a list of measured and predicted phases of these elements, in the same method. Most of those were relaxed by a learned potential and then loosely by DFT, which in a few left the potential's cell as it was.", "In our tests the cohesive energies of 22 transition metals missed by 0.4 eV per atom on average, and a compound carries its elements' errors in proportion.", "The states at the Fermi level are averaged over about 0.1 eV.", "The formation energy is relative to fcc Ca, fcc Pd (ferromagnetic in r²SCAN, unlike the real metal; the moments lower that metal by about 10 meV per Pd atom) and diamond Si."], "structure": {"cell": {"a": 7.138, "b": 4.4, "c": 7.235}, "sites": [["Ca", "4c", 0.008, 0.25, 0.1897], ["Pd", "4c", 0.3171, 0.25, 0.9077], ["Si", "4c", 0.1796, 0.25, 0.5856]], "relaxed_in": "r²SCAN", "before_relaxation": {"source": "a calculated one from the Alexandria database", "space_group": "Pnma", "cell": {"a": 7.151, "b": 4.418, "c": 7.296}, "sites": [["Ca", "4c", 0.0072, 0.25, 0.1905], ["Pd", "4c", 0.3148, 0.25, 0.9078], ["Si", "4c", 0.1791, 0.25, 0.5856]]}}, "values": {"formation_energy_eV_per_atom": -0.77, "energy_above_hull_meV_per_atom": 57, "cohesive_energy_eV_per_atom": 4.39, "band_gap_eV": 0.0, "states_at_fermi_level_per_eV_per_atom": 0.48, "unenhanced_sommerfeld_coefficient_mJ_per_K2_per_mol_of_atoms": 1.14, "density_g_per_cm3": 5.1, "volume_Å3_per_atom": 18.94, "magnetic_order": "none", "dimensions_of_bonding": 3, "is_polar": false, "nearest_neighbours_Å": {"Pd–Si": 2.53, "Ca–Pd": 2.98}, "neighbours": {"Ca": "6 Pd at 2.98 to 3.27 Å, 6 Si at 3.05 to 3.22 Å and 2 Ca at 3.52 Å", "Pd": "4 Si (1 at 2.53, 2 at 2.55 and 1 at 2.59 Å) and 6 Ca at 2.98 to 3.27 Å", "Si": "4 Pd (1 at 2.53, 2 at 2.55 and 1 at 2.59 Å) and 6 Ca at 3.05 to 3.22 Å"}, "shortest_distances_of_other_pairs_Å": {"Si–Si": 3.6, "Pd–Pd": 3.67}, "lowest_mixture_of_other_formulas": [{"formula": "Ca4Pd4Si3", "space_group": "C2/c", "share_of_atoms": 0.489, "formation_energy_eV_per_atom": -0.845, "structure_is_from": "the Materials Project"}, {"formula": "Ca5Pd6Si6", "space_group": "Im-3m", "share_of_atoms": 0.378, "formation_energy_eV_per_atom": -0.836, "structure_is_by_analogy": true}, {"formula": "Ca2PdSi3", "space_group": "P6/mmm", "share_of_atoms": 0.133, "formation_energy_eV_per_atom": -0.733, "structure_is_by_analogy": true}], "energy_above_that_mixture_meV_per_atom": 57}, "notes_on_the_results": {"notes": ["Another structure of this formula, one from the Materials Project in space group P2_1/c, lies 49 meV per atom below the crystal. That structure has a formation energy of −0.820 eV per atom and 19.6 Å³ per atom, and is listed with 12 atoms in its primitive cell. On its own mesh of k-points, that structure's gap is zero in r²SCAN. The Materials Project or the COD lists a sample in that space group.", "The relaxed crystal is itself among the listed phases, one built by analogy with a form of CaPdSn.", "No lower state came from starting with parallel or opposed spins."]}, "run_times": {"relaxation_and_ground_state": ["The learned potential PET-MAD, first guess at the structure, which DFT may not use (12 atoms): 7 s on 4 vCPUs (AMD EPYC).", "r²SCAN single point, 9 runs (12 atoms): from 18 s (144 k-points, light settings) to 43 s (144 k-points, spin-polarised, light settings) on 4 vCPUs (Intel Xeon), summing to 4.3 min.", "r²SCAN single point, 4 runs: from 9 s (12 atoms, 144 k-points, spin-polarised, light settings) to 23 s (24 atoms, 72 k-points, spin-polarised, light settings) on 16 vCPUs (Intel Xeon), summing to 63 s.", "r²SCAN relaxation, 2 runs (12 atoms): 11 s (160 k-points, 5 steps) and 17 s (400 k-points, 4 steps) on 16 vCPUs (Intel Xeon).", "r²SCAN single point with band energies (12 atoms, 192 k-points, bands at 198 k-points): 15 s on 16 vCPUs (Intel Xeon).", "Together these used 46 vCPU-minutes."]}}